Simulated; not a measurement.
{"material": "amorphous Si₆₃Y₃₇ oxide", "nominal_atomic_percent": {"O": 64.48, "Si": 22.38, "Y": 13.14}, "how_its_cells_were_made": "The learned potential PET-MAD-S 1.6 cooled 6 melts of about 101 atoms (starting temperature 3700 to 4200 K) at 80 to 93 K/ps, with its pressure corrected to DFT's, to 45% of their starting temperature, and then to 300 K in a few ps. VASP, in r²SCAN+rVV10 without spin, then relaxed each glass's atoms and volume at 0 K. Springs kept the hot anions from pairing. So fast a quench leaves more disorder than a real glass has, and the composition may really crystallise or unmix.", "cell": "Number 1 of 6. One cell's values scatter about the glass's.", "atoms_in_the_cell": {"O": 67, "Si": 23, "Y": 14}, "structure": {"method": "A learned potential's quench, last relaxed in r²SCAN+rVV10 by our DFT code.", "cubic_cell_side_angstrom": 11.221, "positions_angstrom": {"O": [[1.34, 3.65, 6.9], [6.52, 10.74, 4.95], [5.22, 8.22, 3.16], [8.15, 8.5, 8.06], [1.97, 1.89, 8.86], [4.02, 3.56, 2.41], [10.35, 1.03, 8.93], [1.62, 11.01, 4.42], [0.11, 8.72, 8.37], [2.0, 5.0, 3.34], [0.78, 7.65, 10.73], [5.86, 3.71, 11.16], [10.68, 1.26, 4.27], [9.53, 3.64, 9.01], [4.43, 8.43, 0.54], [6.78, 2.21, 5.54], [8.55, 0.51, 6.57], [3.45, 0.34, 1.75], [0.0, 2.8, 10.78], [4.09, 4.31, 5.32], [8.08, 4.95, 0.18], [1.88, 2.36, 3.72], [3.79, 11.17, 9.51], [5.37, 1.6, 3.59], [8.06, 1.04, 3.63], [3.39, 7.26, 4.55], [0.78, 0.58, 2.1], [3.89, 3.09, 7.63], [9.42, 7.93, 1.3], [10.12, 9.53, 2.87], [5.84, 4.89, 7.41], [7.58, 8.32, 10.72], [6.54, 0.62, 0.18], [2.94, 5.06, 9.68], [5.93, 5.6, 1.77], [3.25, 5.7, 7.22], [5.53, 8.48, 5.87], [8.72, 1.94, 10.81], [3.95, 10.5, 5.42], [2.94, 7.69, 8.91], [9.71, 7.16, 3.94], [5.96, 6.27, 4.87], [9.1, 3.06, 6.26], [7.09, 3.3, 2.24], [7.85, 11.01, 9.49], [1.82, 3.46, 1.25], [0.15, 5.3, 0.47], [0.83, 6.14, 8.52], [1.75, 0.28, 10.91], [8.27, 4.92, 4.09], [1.94, 9.5, 1.23], [5.7, 10.58, 7.46], [3.76, 2.21, 10.82], [7.49, 9.47, 2.26], [0.84, 7.47, 6.03], [2.6, 6.41, 0.98], [10.52, 3.37, 2.1], [10.79, 4.94, 5.0], [1.79, 9.9, 6.8], [9.72, 7.02, 9.57], [9.14, 10.73, 0.57], [7.3, 6.3, 8.99], [10.46, 9.69, 6.18], [0.58, 7.34, 2.23], [2.46, 1.24, 6.41], [8.97, 6.12, 6.36], [7.16, 2.27, 8.13]], "Si": [[10.02, 2.3, 9.83], [2.55, 6.18, 8.63], [9.42, 5.8, 4.82], [0.22, 3.71, 0.87], [6.88, 4.43, 1.07], [5.41, 10.12, 5.99], [8.17, 7.61, 9.43], [6.61, 1.05, 4.37], [8.91, 9.5, 1.59], [4.98, 7.52, 4.59], [2.36, 2.5, 7.42], [7.95, 2.03, 6.73], [0.03, 7.37, 9.3], [0.93, 1.06, 3.64], [1.99, 11.12, 1.28], [2.47, 10.99, 5.8], [1.02, 6.61, 0.78], [10.33, 7.88, 2.66], [2.81, 1.17, 10.04], [4.38, 4.47, 6.9], [2.43, 3.58, 2.8], [8.08, 0.44, 10.95], [0.54, 8.86, 6.72]], "Y": [[9.45, 10.45, 8.13], [5.79, 4.26, 3.88], [6.37, 7.84, 1.25], [10.52, 4.42, 7.21], [3.75, 4.47, 0.25], [3.16, 8.09, 2.36], [6.96, 6.81, 6.88], [5.11, 1.66, 1.45], [3.01, 9.21, 10.39], [9.2, 2.98, 3.66], [1.91, 5.67, 5.31], [9.34, 10.78, 4.65], [7.39, 4.19, 9.45], [5.86, 0.67, 9.06]]}}, "density": {"method": "The volume that VASP's r²SCAN+rVV10 gave after the learned potential's quench.", "known_error": "It was 4% from the measured density (root mean square) in 45 oxide glasses and dense films.", "g_per_cm3": 3.48}, "thermal_conductivity": {"method": "Calculated by the harmonic theory of Allen and Feldman, in r²SCAN+rVV10 without spin, by our plane-wave PAW DFT code. That relaxed the cell's atoms again at its volume, to 0.003 eV/Å, and found its force constants by perturbation theory, at 500 eV and Γ. They were interpolated to 4×4×4 wavevectors, with the long-ranged forces of the Born charges. A mode's diffusivity sums its couplings to the others by the heat flux, and we gave that sum's delta function a Gaussian's standard deviation of 1.3 meV, which is four spacings of the lower half of the modes. The modes have Bose–Einstein statistics, and the structure is frozen at every temperature. Anharmonicity, the long free paths of sound waves, any electrons' heat and a film's interfaces are left out.", "known_error": "It usually reads low, and it failed its check on films. For about 55 bulk oxide glasses at room temperature, it gave a median 0.8 of the measured value, and 0.65 to 1.1 for eight in ten. About a quarter of those were measured as diffusivities, which we multiplied by our own heat capacities. For 19 oxide and nitride films the median was 0.8 too, but that range was 0.5 to 1.6, and it predicted the changes between one laboratory's films no better than assuming none. In–Zn and In–Ga–Zn oxides read 0.45 to 0.75, and no oxide of Hf or Zr could be checked. Other temperatures are nearly unchecked, and the cold values can be much lower still, as Si₃N₄'s was at 100 K.", "at_300_k_w_per_m_k": 0.712, "along_x_y_and_z_at_300_k_w_per_m_k": [0.615, 0.76, 0.76], "by_temperature_w_per_m_k": {"100 K": 0.392, "150 K": 0.52, "200 K": 0.606, "250 K": 0.667, "300 K": 0.712, "400 K": 0.773, "500 K": 0.811, "600 K": 0.836}}, "dielectric_response": {"method": "Perturbation theory in r²SCAN+rVV10 by our DFT code, on a shifted 2×2×2 mesh, with the ions' part from the harmonic modes at Γ. One soft mode can dominate that part in a cell.", "known_error": "These weren't themselves checked against measurements. In 356 oxide cells both constants were a median 2% above those of a method in VASP, whose static constant erred by about 25% against measured oxides. That one was 1.6 to 1.8 times too high for five of nine films with much La or Zr, and only 0.4 to 0.6 of the four highest measured constants, those of Nb₂O₅, SrTa₂O₆, LaLuO₃ and a bismuth borate.", "electronic_dielectric_constant": 2.83, "static_dielectric_constant": 9.23, "mean_born_charges_e": {"O": -1.86, "Si": 3.23, "Y": 3.61}}, "run_times": ["r²SCAN+rVV10 relaxation, perturbation theory with a field and Allen–Feldman sums in our DFT code (104 atoms): 591 s on 16 vCPUs (AMD EPYC)."]}